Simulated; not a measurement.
{"fragment": "AlH3", "formula": "AlH3", "face": "Pt(111)", "about": "Part of a network of reactions for the thermal atomic layer deposition of Pt on itself. The slab was cut from the crystal at rev-vdW-DF2's lattice (a = 3.954 Å), and is 6.8 Å thick, with its lowest 50% of atoms held. In rev-vdW-DF2's tests of this slab with Cl, CO and an adatom, a finer k-mesh than the energies' moved an energy of adsorption by up to 0.02 eV (1.5%), a wider cell (where the site was the same) by 0.03 eV (1.7%), and more held layers by 0.04 eV (2.7%), where the percentages are of those energies' mean size.", "method": "Plane-wave PAW DFT. rev-vdW-DF2 made the structures and vibrations, from starts that learned potentials proposed, and r²SCAN+rVV10, optB88-vdW and RPBE are single points on those structures. optB88-vdW is close kin to rev-vdW-DF2, so their agreement shows little, and RPBE has no dispersion, so it binds large fragments too weakly. A star marks what is adsorbed. Each fragment is alone in its cell on a clean face, where a film that grows is crowded and rough. Energies are electronic, with no zero-point energy unless they say so. The slab is Pt76, with its lowest 38 atoms held, in a cell of 1.29 nm² by 22.5 Å, with a dipole correction. Its k-mesh is 2×2 shifted for structures and 3×3 shifted for energies, which are extrapolated from a Gaussian smearing of 0.2 eV. Each energy had a search for lower electronic states. rev-vdW-DF2's also tested for a magnet, and the other methods have spin only where it found one. Free molecules and solids were relaxed in rev-vdW-DF2 too, in cells and meshes of their own, and each method has one cutoff for them and the slab. Atoms count as bonded within 1.22 times the sum of their covalent radii plus 0.1 Å, and hollows of different stacking aren't told apart. Wavenumbers are with the slab held still, so by the reduced mass the stretch of a bond to one of its atoms is too low, by up to about half where that atom is much the lighter.", "search": "The learned potential PET-MAD relaxed 32 starts, which were made by docking it at random sites. It then tried 16 changes to the lowest. Another learned potential relaxed 96 more starts. DFT relaxed 2 of the proposed structures.", "known_errors": ["Against 9 binding energies of H, O and small molecules on Ru, Rh and Ir, derived from measurements, the mean absolute error was 0.33 eV (29% of the mean size) in rev-vdW-DF2, 0.49 (43%) in r²SCAN+rVV10, 0.33 (29%) in optB88-vdW and 0.29 (25%) in RPBE. In rev-vdW-DF2, all of them were too strong. RPBE's error is mostly that of NH₃ and two alkanes, which it binds too weakly or not at all. In rev-vdW-DF2, 7 differences between them of over 0.2 eV (0.61 on average) were 25% off, and 100% had the right sign. So rev-vdW-DF2 missed our pass mark (0.2 eV and 25%, with differences under 50% off and 85% right in sign). Trends between faces are barely tested. No measured case had a halogen, a precursor or a large ligand, or was on Mo or a compound.", "In all 26 whole reactions that were checked against tabulated enthalpies (of metal halides, carbonyls and RuO₄), all four methods put the way from the gaseous precursor to the film too far uphill, by a mean 1.6 to 1.9 eV a molecule (47% to 57% of the mean size). Their spread doesn't show this error, and how it's shared among the steps is unknown.", "A random 75 early fragments were searched again, about three times as hard and from another seed. In rev-vdW-DF2 that found a state over 0.1 eV lower (3% of a mean formation energy) in 6 of them, by at most 0.8 eV. The larger ones among them had had about 50 to 65 starts on PET-MAD, where later ones have 112."], "first_starts_that_became_something_else_on_PET-MAD": {"AlH* + 2 H*": 13, "Al* + 3 H*": 6, "AlH2* + H*": 2}, "adsorption_energy_eV": {"reaction": "AlH3(g) → AlH3*", "rev-vdW-DF2": -3.54, "r²SCAN+rVV10": -4.2, "optB88-vdW": -3.29, "RPBE": -2.71, "range": "1.49 eV, 43% of their mean size (0.91 eV without RPBE)", "signs": "agree"}, "formation_energy_eV": {"reaction": "Al(solid) + 1.5 H2(g) → AlH3*", "rev-vdW-DF2": -2.16, "r²SCAN+rVV10": -2.65, "optB88-vdW": -2.08, "RPBE": -1.41, "range": "1.24 eV, 60% of their mean size (0.57 eV without RPBE)", "signs": "agree"}, "desorption": {"about": "Whole, by detailed balance with an ideal gas, assuming that every collision sticks with no barrier, on 15 sites a nm². It may react sooner. The adsorbate's atoms vibrate harmonically on a rigid slab, with imaginary modes and those under 50 cm⁻¹ raised to that, which understates the entropy of what is loosely bound.", "°C": [200, 300, 400], "rev-vdW-DF2_zero_point_change_on_adsorbing_eV": 0.06, "free_energy_of_adsorption_at_10_Pa_eV": {"rev-vdW-DF2": [-2.34, -2.1, -1.86], "r²SCAN+rVV10": [-2.99, -2.75, -2.51], "optB88-vdW": [-2.09, -1.84, -1.61], "RPBE": [-1.51, -1.27, -1.03]}, "log10_rate_constant_per_s": {"rev-vdW-DF2": [-20.7, -14.3, -9.8], "r²SCAN+rVV10": [-27.7, -20.1, -14.7], "optB88-vdW": [-18.0, -12.1, -7.9], "RPBE": [-11.9, -7.0, -3.6], "range": [15.8, 13.1, 11.1], "range_without_RPBE": [9.7, 8.0, 6.8]}}, "in_rev-vdW-DF2": {"bonded": "Al to 3 Pt; H to 1 Pt (×3)", "bonds_to_the_slab_Å": {"Al1–Pt(s)": [2.41, 2.41, 2.41], "H2–Pt(s)": [1.64], "H3–Pt(s)": [1.63], "H4–Pt(s)": [1.63]}, "own_bonds_Å": {"Al1–H2": 1.95, "Al1–H3": 1.95, "Al1–H4": 1.96}, "bader_charge_e": 1.22, "bader_charges_e": {"Al1": 1.84, "H2": -0.21, "H3": -0.21, "H4": -0.2}, "work_function_eV": {"clean": 5.95, "with_it": 5.29}, "d_band_centre_of_the_bonded_atoms_when_clean_eV": -2.18, "largest_move_of_a_slab_atom_Å": 0.23, "wavenumbers_cm-1": "227 230 272 367 370 373 488 546 561 1778 1795 1808", "structure_Å": "Al1 0.00 0.00 1.72; H2 1.93 0.23 1.75; H3 -1.15 1.57 1.76; H4 -0.76 -1.81 1.75; Pt(s) -0.71 -1.66 0.13; Pt(s) -1.07 1.45 0.13; Pt(s) 1.79 0.21 0.12"}, "run_times": ["a search for a fragment's poses with the learned potential PET-MAD (80 atoms): 234 s on 16 vCPUs (AMD EPYC).", "relaxations with a learned potential, and not DFT (80 atoms): 15 s on one shared H100.", "rev-vdW-DF2 relaxation of a slab, 3 runs (76 to 80 atoms): 66 to 107 s each on 16 vCPUs (AMD EPYC, Intel Xeon).", "rev-vdW-DF2 single point on a slab, with a search for lower electronic states, 3 runs (76 to 80 atoms): 46 to 482 s each on 16 vCPUs (AMD EPYC, Intel Xeon).", "r²SCAN+rVV10 single point on a slab, with a search for lower electronic states, 2 runs (76 to 80 atoms): 208 to 313 s each on 16 vCPUs (AMD EPYC).", "optB88-vdW single point on a slab, with a search for lower electronic states, 2 runs (76 to 80 atoms): 48 to 71 s each on 16 vCPUs (AMD EPYC).", "RPBE single point on a slab, with a search for lower electronic states, 2 runs (76 to 80 atoms): 75 to 78 s each on 16 vCPUs (AMD EPYC, Intel Xeon).", "rev-vdW-DF2 force constants of an adsorbate by finite differences in the DFT code (80 atoms): 497 s on 16 vCPUs (Intel Xeon)."]}